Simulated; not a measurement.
{"formula": "Rb2Se2", "space_group": "P-62m", "property": "point defect", "of": {"defect": "N on Se's site", "site": ["Se", "2e", 0, 0, 0.3045]}, "method": {"name": "r²SCAN+rVV10 supercell at one k-point, searched from several starting structures in PBEsol, corrected for its size, and set against HSE06's band edges", "program": "VASP 6.6.1, with our DFT code for the band edges and the permittivity, our DFT code for the search for higher spins, and pydefect 0.10.1 for the correction", "known_error": "Twenty-four acceptors' levels were 0.26 eV from measured ones on average, and mostly too deep; formation energies were 0.5 eV off for Schottky and Frenkel pairs, nearly all in halides, and a like calculation of neutral oxygen vacancies was 0.8 eV off."}, "notes": ["Charges from +1 to −1 were calculated, in a supercell of 48 atoms whose images lie 11.1 Å apart. There, at one mean-value k-point, away from Γ, VASP relaxed 14 defect structures with PBEsol, and then, with r²SCAN+rVV10, the best at each charge that the defect held. A relaxation stops, often at its first step in the second functional, once it is predicted to gain under 4 meV more in the first or 8 meV in the second, and that gain is counted. One that runs out of steps may have up to 50 meV left. The size correction (after Kumagai and Oba) uses a static permittivity of 4.7 to 6.8 by axis. Of two sites it is on the one that is lowest at a charge of −1, by 0.07 eV in PBEsol. Its other charges were started only there, and on another site its levels may differ.", "N₂ is taken as no richer than at 1000 K and 1 bar, and all else is at 0 K.", "The remaining notes are on the crystal's structure and ground state.", "A real form can lie above another if it is made at high pressure or temperature. DFT can also misrank two forms, as r²SCAN puts rutile above anatase, and hcp Co above bcc.", "The gap in r²SCAN+rVV10 is typically 20 to 30% too narrow, by our tests."], "caution": "Some of these results are doubtful; see the notes after them.", "structure": {"cell": {"a": 9.272, "c": 6.145}, "sites": [["Rb", "3f", 0.3134, 0, 0], ["Rb", "3g", 0.6479, 0, 0.5], ["Se", "2e", 0, 0, 0.3045], ["Se", "4h", "1/3", "2/3", 0.1969]], "relaxed_in": "r²SCAN+rVV10", "starting_structure": "a calculated one from the Materials Project"}, "values": {"host_band_gap_eV": 1.87, "stable_charges": [1, 0], "further_charges_may_be_stable": true, "transition_levels": [{"charges": "+1/0", "above_valence_band_eV": null, "below_conduction_band_eV": null}], "formation_energy_with_fermi_level_at_valence_band_top_eV": {"+1": null, "0": 4.0}, "formation_energy_with_fermi_level_in_mid_gap_eV": null, "growth_for_these_energies": {"favours_the_defect": "most", "chemical_potentials_from_elements_at_0_K_eV": {"N": -1.03, "Se": -0.57}, "in_equilibrium_with": ["N₂ gas at 1000 K and 1 bar", "solid Rb₅Se₃ (structure by analogy)"]}, "unpaired_electrons": {"+1": null, "0": 1}}, "ground_state": {"method": "r²SCAN+rVV10", "program": "our DFT code", "energy_above_hull_meV_per_atom": 14, "magnetic_order": "none"}, "notes_on_the_results": {"notes": ["Aligned by the mean electrostatic potential, HSE06's valence-band top lies 0.35 eV below r²SCAN+rVV10's, and its conduction-band bottom 0.36 eV above r²SCAN+rVV10's, whose gap is 1.17 eV with the supercell's settings. Unless it is said below, a deep level stays put while those edges move, so its depth changes by that edge's shift.", "It isn't known whether the defect can turn negative.", "At a charge of 0, with one unpaired electron and 77% of the atoms' spin on one N, it has 1 Se at 1.84 Å, where Se had 1 Se at 2.40 Å, and lies 0.4 Å off the site. At a charge of +1, with two unpaired electrons and 73% of the atoms' spin on one N, it has 1 Se at 1.76 Å, where Se had 1 Se at 2.40 Å.", "At a charge of −1 it or the atoms near it can rearrange, but the best such structure that was found seems to miss being stable by 0.26 eV (which isn't settled) where it comes nearest: it has 1 Se at 1.86 Å, where Se had 1 Se at 2.40 Å, and lies 0.7 Å off the site, and one Se atom has moved 0.9 Å towards the defect's site.", "Where a closed shell's last filled and first empty orbitals lay close in energy and were at least partly localised, our DFT code relaxed it in r²SCAN+rVV10 both without spin and as a triplet. For the charge of −1, where they lay 0.08 eV apart, the triplet puts an electron into the conduction band, and so isn't counted as a state of the defect; its total energy is 0.23 eV lower than the closed shell's. With the true, wider gap the defect might hold such a triplet, so the spin at −1 is unsure in r²SCAN+rVV10. No state with opposed spins and no net moment was sought.", "For the charge of −1 the higher spin is passed over only for how its spread carriers are counted. With the true, wider gap the defect might hold them otherwise than in r²SCAN+rVV10, and that spin might then be the lower. So the energy at a charge of −1 turns on that, and isn't settled.", "Not every starting structure settled in the search for a distortion that traps a hole at a charge of −1, so a lower state at a charge of 0 may have been missed.", "These numbers aren't settled, and are only for information. With the Fermi level at the valence-band top, the formation energy came out at 6.13 eV at a charge of −1.", "Each charge's spin was chosen at a k-point that splits degenerate levels, and in PBEsol unless another came close there or a triplet was run as above, so a higher one may be the true one. Only the nearest neighbours are listed, so longer bonds may be left out.", "With two or more holes, this defect may have a lower structure than the search found, since the atoms around it can then bond or move in more ways than were tried. So the values that this is likeliest to change aren't given, and the others are for the structures that were found.", "The remaining notes are on the crystal's structure and ground state.", "The crystal lies 14 meV per atom above another structure of this formula, one built by analogy with a form of RbTe, in space group Pbam."]}, "run_times": {"this_property": ["Our DFT code, r²SCAN single point, 2 runs (12 atoms): 17 s (36 k-points) and 27 s (96 k-points) on 4 vCPUs (AMD EPYC).", "Our DFT code, r²SCAN single point with band energies (12 atoms, 36 k-points, bands at 44 k-points): 20 s on 16 vCPUs (AMD EPYC).", "Our DFT code, r²SCAN single point with band energies, 2 runs (12 atoms, 36 k-points): 22 s (bands at 6 k-points) and 25 s (bands at 12 k-points) on 4 vCPUs (AMD EPYC).", "Our DFT code, HSE06 single point with band energies (12 atoms, 45 k-points, bands at 1 k-point): 81 s on 16 vCPUs (AMD EPYC).", "Our DFT code, r²SCAN single point with band energies (12 atoms, 80 k-points, bands at 4 k-points): 17 s on 4 vCPUs (AMD EPYC).", "Our DFT code, r²SCAN DFPT Γ-point phonons, permittivity and Born charges with their ground state (12 atoms, 45 k-points, further k-points of its own for the field's response): 79 s on 16 vCPUs (AMD EPYC).", "pydefect, finite-size charge corrections, 12 runs: 2 to 4 s each on 4 vCPUs (AMD EPYC), summing to 32 s.", "Our DFT code, r²SCAN+rVV10 relaxation of a supercell's atoms, to compare its spins, 2 runs (48 atoms, 1 k-point): 4.4 min (3 steps) and 31 min (spin-polarised, 5 steps) on 4 vCPUs (Intel Xeon).", "Its runs, timed or not, include those on the perfect crystal, and any on an element, but not those behind its hull of competing phases."]}}